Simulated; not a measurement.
{"formula": "TlBiTe2", "space_group": "R-3m", "property": "Bader charges", "method": {"name": "r²SCAN+rVV10, with Bader's analysis of the density", "program": "our DFT code", "known_error": "In our tests on over 100 crystals, our DFT code's and VASP's mean charges of an element differed by 0.01 e in the median, and by about 0.3 e at most, in perchlorates, where our DFT code's match a calculation with all the electrons."}, "notes": ["A Bader charge is not an oxidation state: in a salt it's usually smaller, and in an alloy it also counts how the atoms share the space.", "Our own script averages the atoms' charges, and gives any maximum of the density on a bond between two like atoms of a non-metal or metalloid to those atoms.", "The values leave out spin–orbit coupling.", "The remaining notes are on the crystal's structure and ground state.", "Without spin–orbit coupling, the gap in r²SCAN+rVV10 of a compound of Pb, Bi or Po can be far wider than the real one, as it is in PbTe and Bi₂Te₃.", "With spin–orbit coupling a gap in r²SCAN+rVV10 is usually too narrow, so it needn't be nearer the real one than the gap without."], "values": {"mean_charges_e": {"Tl": 0.45, "Bi": 0.82, "Te": -0.63}, "mean_basin_volumes_Å3": {"Tl": 31.4, "Bi": 27.1, "Te": 40.1}}, "structure": {"cell": {"a": 4.522, "c": 23.504}, "sites": [["Tl", "3a", 0, 0, 0], ["Bi", "3b", 0, 0, 0.5], ["Te", "6c", 0, 0, 0.242]], "relaxed_in": "r²SCAN+rVV10", "starting_structure": "a calculated one from the Materials Project"}, "ground_state": {"method": "r²SCAN+rVV10", "program": "our DFT code", "energy_above_hull_meV_per_atom": 0, "magnetic_order": "none"}, "run_times": {"this_property": ["Our DFT code, r²SCAN+rVV10 single point with Bader charges (4 atoms, 256 k-points): 8 s on 4 vCPUs (AMD EPYC)."]}}